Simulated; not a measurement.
{"formula": "V3PdAg", "space_group": "I4mm", "property": "magnetic ground state among collinear orders", "method": {"name": "r²SCAN", "program": "dft", "known_error": "On metals of V to Ni other than oxides and halides in our tests, it told rightly whether a magnet has a net moment or is an antiferromagnet in 82 of 96, made strong magnets' net moments 14% too large on average, and gave moments to 13 of 22 that have no magnetic order. Its competing phases and elements may have used any of our builds. Put on one zero, their energies agreed within 0.13 meV per atom in nine of ten, but about one magnetic run in fifty ended in another state."}, "notes": ["The moments are spins alone, and a site's is that within a sphere whose radius is about 0.4 of its atom's shortest bond.", "A label such as V1 counts that element's sites, in the structure's order.", "Plain r²SCAN's moments in the antiferromagnetic metals that we tested were about right where the measured ones are large, but 1 to 2 μB too high where those are about 2 μB or less. Plain r²SCAN also gives moments, small or large, to many metals that have no magnetic order.", "r²SCAN's large moments on V made several metals' volumes over 5% too large in our tests."], "caution": "Some of these results are doubtful; see the notes after them.", "structure": {"cell": {"a": 3.023, "c": 16.025}, "sites": [["V", "2a", 0, 0, 0], ["V", "2a", 0, 0, 0.1761], ["V", "2a", 0, 0, 0.5865], ["Pd", "2a", 0, 0, 0.7719], ["Ag", "2a", 0, 0, 0.3883]], "relaxed_in": "r²SCAN", "starting_structure": "a calculated one from the Open Quantum Materials Database"}, "values": {"magnetic_order": "antiferromagnetic", "kind_of_order_is_decided_in_this_method": true, "net_moment_μB_per_formula_unit": 0.0, "site_moments_μB": {"V1": [1.55, -1.55], "V2": [1.27, -1.27]}, "list_of_orders": [{"order": "the ground state's order (spins opposed in all of the V1–V2 pairs at 2.78 Å)", "energy_meV_per_magnetic_atom": -44}, {"order": "no moments", "energy_meV_per_magnetic_atom": 0}]}, "ground_state": {"method": "r²SCAN", "program": "dft", "energy_above_hull_meV_per_atom": 72}, "notes_on_the_results": {"notes": ["By their coarse meshes of k-points, the list's energies can be several meV off.", "Spins are opposed in all of the V1–V2 pairs at 2.82 Å and in all of the V1–V1 pairs at 3.02 Å.", "This is the lowest state found from nine collinear starts. The list's distances and energies, per magnetic atom, are from rougher runs with fewer k-points, on the structure relaxed from parallel spins. With the two compared states relaxed and with the full k-points, this state lies 53 meV per magnetic atom below the state without moments. The atoms that count as magnetic here are 2/3 of the V."]}}